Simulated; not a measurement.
{"material": "amorphous SiO₂/largely crystalline HfO₂ with an oxide layer of 50% Tc and 50% Y, at 3.6×10¹⁴ cations/cm²", "family": "thinner and thicker dipole layers between amorphous silica and largely crystalline hafnia", "design": {"dopant": "Tc", "codopant": "Y", "share": 50, "cations": 4}, "added_cations_1e14_per_cm2": {"Tc": 1.81, "Y": 1.81}, "method": "Learned potentials made this structure. NEP89 quenched the two films, and PET-MAD relaxed them, and then, with every mass set to 25 u, melted the middle of the stack at 5000 K, held it at 3200 K for 4.5 ps, cooled it to 1400 K in 9 ps and then to 100 K, and relaxed it. r²SCAN at 500 eV (PAW, Γ point, dipole correction) then relaxed it for up to 12 steps, towards 0.12 eV/Å. Atoms tagged 0 stayed where the potentials put them, and those tagged 2 moved as one body. The undoped stacks' and crystalline oxides' values were calculated beforehand in the DFT code, with the same PAW files. A threshold shift is the vacuum step of a blank, which is the same stack with a layer of HfO₂, less this stack's. In trials with Tc alone, at eight cations a cell, no chain of bonds joined the silica to the hafnia in 8 of 11 cells. The shift of such a cell is that of two separate faces with the oxide between them, and not of a bonded gate stack. The blank's layer has as many cations as this one. What HSE06 adds to the blank is taken from a blank with eight. No cell was tested for whether bonds still join the silica to the hafnia.", "check_against_measurements": "At this dose the method failed its check. With La, Al and Y, mean shifts from the blank were 0.165 V off, where predicting no shift gives 0.166, though the three came out in the measured order. From the stack with no layer, which wasn't the check's zero, they were 0.05 V off. The measured values were interpolated or scaled from other doses, and the other elements and quantities are unchecked at this one. No measured shift was compared for Tc. Measured with Y alone, in other stacks: −0.14 V for 0.1 nm of its oxide, and −0.22 V for 0.7 nm (Zheng et al., IEEE Transactions on Electron Devices, 2022).", "limits": "There is no silicon channel, gate metal or fixed charge, and the layer was put at the interface by hand. The potentials have no explicit long-range electrostatics. PET-MAD's energies favour large dipoles more than r²SCAN's do, so it probably exaggerates differences between layers. The slab's free faces can set its gap. The melt's height is fixed by an assumed volume for each oxide, which the added thickness mostly repeats.", "note": "This is one small glass. Its step scatters from glass to glass by 0.6 to 1.2 V, depending on the layer, so only the mean of many is a prediction. A state's shares are as the DFT code divides it among the atoms, and another division would give other shares.", "zero_of_the_shifts": "The blank only adds HfO₂ to HfO₂, which should shift nothing, yet its vacuum step lies 0.21 ± 0.05 V from that of the stack with no layer, for an unknown cause. So the zero of these shifts is unsure by about that much, and those from the blank were mostly more negative than the measured ones.", "threshold_shift_of_all_cells_V": {"mean": -0.266, "standard_error": 0.083, "cells": 114, "mean_from_the_stack_with_no_layer": -0.044}, "r2SCAN": {"vacuum_step_hafnia_less_silica_eV": -0.662, "slab_gap_eV": 0.287, "highest_filled_state_shares": {"O": 0.95, "Si": 0.01, "Hf": 0.04, "Tc": 0.0, "Y": 0.0}, "lowest_empty_state_shares": {"O": 0.5, "Si": 0.02, "Hf": 0.0, "Tc": 0.48, "Y": 0.0}, "threshold_shift_V": -1.329, "largest_force_left_eV_per_angstrom": 0.101, "dopants": {"Tc": {"effective_coordination_number": 3.8, "oxygen_bond_angstrom": 1.713, "share_of_its_oxygens_on_Si": 0.38, "share_of_its_oxygens_on_Hf": 0.0}, "Y": {"effective_coordination_number": 4.15, "oxygen_bond_angstrom": 2.189, "share_of_its_oxygens_on_Si": 0.6, "share_of_its_oxygens_on_Hf": 0.6}}, "Si_O_Si_bridges": 41, "oxygens_on_one_Si": 14, "O_O_bonds": 0}, "structure_from_the_learned_potentials": {"cell_angstrom": [10.5, 10.5, 29.0], "elements": "O O O Si O O O Si Si Si O O O O Si O O O O O O O O O O Si Si O O O Si Si O Si O O Si O O O Si Si Si O Si O O Si O O O O O O O O Si O Si O O Si Si O Si O Si Si O Si O O O Hf O O Hf O O Hf O O O Hf O O Hf Hf Hf O O Hf Hf O O O Hf Hf O O O O O O O Hf O Hf Hf Hf O O O O O O O Hf O O Hf O O Hf O Hf O O O Hf Hf O Hf O O O O O O O O Hf Hf O O O Tc O O Y Y O O O O Tc O O", "tags": "10011101101011011000001010011010111000100000101001110010001011000011011122122111111212222111221121222212211112121222111122112111111121211222212111111111111111", "positions_angstrom": [[10.15, 9.902, 11.94], [8.244, 7.063, 5.354], [1.873, 1.411, 7.174], [2.103, 7.0, 11.872], [4.399, 8.291, 14.345], [2.325, 6.278, 10.389], [1.326, 9.439, 7.443], [9.769, 8.335, 12.406], [0.141, 2.961, 9.644], [7.905, 9.722, 8.65], [0.311, 1.539, 13.501], [9.821, 8.393, 6.632], [2.535, 3.085, 13.543], [2.5, 9.71, 19.95], [4.308, 3.884, 6.563], [10.348, 4.446, 17.525], [4.195, 4.015, 10.706], [9.495, 9.501, 8.979], [7.973, 9.884, 5.439], [5.726, 4.216, 5.839], [7.394, 2.097, 5.707], [3.8, 10.243, 7.668], [2.108, 0.483, 11.94], [7.485, 3.846, 7.756], [0.533, 7.362, 12.069], [7.238, 3.66, 6.143], [0.405, 1.994, 6.923], [2.734, 6.138, 13.067], [7.52, 5.918, 9.597], [1.698, 5.361, 7.91], [6.007, 9.351, 11.16], [2.68, 9.256, 8.29], [1.781, 3.42, 9.56], [3.006, 9.853, 11.205], [0.054, 1.938, 10.915], [7.784, 0.582, 7.769], [1.443, 4.853, 6.379], [3.001, 4.612, 5.868], [8.523, 7.584, 11.535], [8.394, 4.509, 5.364], [8.338, 4.94, 8.614], [3.43, 1.327, 7.563], [1.965, 6.646, 8.849], [0.536, 7.417, 8.906], [1.166, 2.742, 14.24], [4.382, 4.26, 8.167], [9.521, 4.188, 9.593], [0.031, 8.687, 8.035], [7.431, 8.528, 7.611], [2.291, 9.737, 9.763], [4.589, 10.13, 10.96], [1.599, 2.389, 15.791], [0.649, 3.451, 6.286], [0.347, 5.81, 5.576], [7.072, 9.916, 10.034], [4.195, 2.248, 6.476], [9.213, 5.822, 5.891], [9.158, 5.789, 7.518], [7.255, 6.774, 10.954], [9.852, 1.128, 6.043], [6.364, 9.412, 12.737], [0.834, 9.909, 17.964], [8.248, 0.815, 6.215], [3.086, 7.684, 8.23], [8.273, 8.459, 6.196], [10.147, 2.132, 8.318], [5.515, 9.473, 14.2], [3.43, 3.456, 9.346], [3.798, 1.894, 9.035], [0.496, 0.809, 12.043], [4.665, 0.326, 14.158], [5.989, 7.755, 10.752], [9.206, 1.026, 21.37], [5.283, 9.862, 22.071], [4.518, 8.015, 17.677], [4.009, 2.72, 23.268], [5.482, 6.183, 21.758], [2.337, 4.596, 17.888], [9.52, 7.951, 20.921], [3.797, 4.214, 19.221], [8.267, 5.452, 15.378], [9.703, 7.383, 17.468], [9.961, 10.257, 17.054], [2.902, 7.745, 23.015], [6.584, 9.303, 15.414], [1.114, 4.396, 21.575], [5.376, 2.65, 21.728], [7.836, 0.983, 22.906], [0.444, 6.392, 21.558], [9.39, 8.355, 13.952], [4.954, 2.422, 19.601], [8.751, 0.703, 18.651], [2.662, 4.398, 22.877], [3.463, 9.7, 23.463], [9.022, 3.792, 21.088], [7.196, 6.936, 20.726], [0.044, 2.594, 21.835], [3.473, 0.795, 19.292], [6.081, 8.131, 22.56], [6.931, 5.97, 23.255], [3.868, 4.303, 21.232], [6.396, 4.368, 21.351], [1.83, 0.692, 17.837], [8.796, 9.504, 22.868], [1.208, 8.34, 22.105], [1.212, 2.865, 17.759], [2.442, 2.58, 19.387], [8.449, 7.315, 19.099], [8.965, 4.129, 19.022], [8.057, 7.604, 22.43], [4.684, 6.152, 19.459], [9.205, 2.653, 23.388], [6.75, 2.926, 10.839], [1.531, 2.728, 23.44], [1.632, 6.154, 23.319], [1.186, 0.737, 21.9], [7.253, 0.529, 17.339], [0.933, 6.329, 17.792], [1.88, 6.599, 16.074], [7.858, 9.453, 19.236], [10.293, 9.833, 21.306], [3.936, 7.773, 21.356], [1.598, 8.491, 17.876], [6.024, 2.266, 17.656], [6.22, 0.04, 23.646], [5.697, 6.185, 17.586], [7.084, 7.767, 17.517], [10.206, 2.314, 19.034], [5.256, 3.308, 13.132], [3.312, 8.027, 19.349], [6.013, 9.488, 17.969], [5.748, 2.692, 15.822], [7.968, 4.296, 22.753], [4.892, 5.84, 15.812], [6.499, 0.921, 21.341], [1.858, 6.634, 19.715], [9.904, 5.859, 19.707], [6.73, 2.735, 23.236], [9.361, 6.029, 22.765], [3.886, 0.923, 21.392], [4.087, 6.011, 23.277], [3.424, 6.706, 14.875], [2.761, 1.119, 23.039], [5.088, 9.614, 19.771], [2.901, 8.414, 11.896], [6.578, 5.568, 11.937], [8.816, 3.955, 14.818], [8.628, 2.757, 15.998], [7.572, 5.483, 18.426], [3.996, 2.101, 14.888], [8.658, 8.703, 15.891], [7.942, 3.541, 13.436], [0.076, 4.018, 14.356], [10.456, 10.077, 19.375], [7.701, 2.522, 18.811], [5.747, 3.962, 11.67], [4.657, 0.673, 17.614], [5.251, 4.194, 17.878]]}, "structure_after_r2SCAN": {"cell_angstrom": [10.5, 10.5, 29.0], "elements": "O O O Si O O O Si Si Si O O O O Si O O O O O O O O O O Si Si O O O Si Si O Si O O Si O O O Si Si Si O Si O O Si O O O O O O O O Si O Si O O Si Si O Si O Si Si O Si O O O Hf O O Hf O O Hf O O O Hf O O Hf Hf Hf O O Hf Hf O O O Hf Hf O O O O O O O Hf O Hf Hf Hf O O O O O O O Hf O O Hf O O Hf O Hf O O O Hf Hf O Hf O O O O O O O O Hf Hf O O O Tc O O Y Y O O O O Tc O O", "tags": "10011101101011011000001010011010111000100000101001110010001011000011011122122111111212222111221121222212211112121222111122112111111121211222212111111111111111", "positions_angstrom": [[10.139, 9.839, 11.805], [8.244, 7.063, 5.354], [1.873, 1.411, 7.174], [2.086, 6.938, 11.82], [4.394, 8.268, 14.127], [2.336, 6.216, 10.352], [1.326, 9.439, 7.443], [9.758, 8.282, 12.282], [0.135, 2.964, 9.635], [7.905, 9.722, 8.65], [0.236, 1.48, 13.405], [9.821, 8.393, 6.632], [2.521, 2.953, 13.313], [2.532, 9.678, 19.634], [4.308, 3.884, 6.563], [10.357, 4.401, 17.228], [4.182, 4.028, 10.7], [9.495, 9.501, 8.979], [7.973, 9.884, 5.439], [5.726, 4.216, 5.839], [7.394, 2.097, 5.707], [3.8, 10.243, 7.668], [2.077, 0.426, 11.931], [7.485, 3.846, 7.756], [0.506, 7.278, 11.976], [7.238, 3.66, 6.143], [0.405, 1.994, 6.923], [2.751, 6.049, 12.966], [7.451, 5.86, 9.58], [1.698, 5.361, 7.91], [5.986, 9.336, 11.089], [2.68, 9.256, 8.29], [1.774, 3.42, 9.542], [2.984, 9.816, 11.194], [0.052, 1.906, 10.866], [7.784, 0.582, 7.769], [1.443, 4.853, 6.379], [3.001, 4.612, 5.868], [8.495, 7.541, 11.427], [8.394, 4.509, 5.364], [8.338, 4.94, 8.614], [3.43, 1.327, 7.563], [1.965, 6.646, 8.849], [0.536, 7.417, 8.906], [1.136, 2.714, 14.028], [4.382, 4.26, 8.167], [9.52, 4.196, 9.588], [0.031, 8.687, 8.035], [7.431, 8.528, 7.611], [2.269, 9.748, 9.746], [4.561, 10.091, 10.918], [1.547, 2.409, 15.574], [0.649, 3.451, 6.286], [0.347, 5.81, 5.576], [7.06, 9.932, 10.006], [4.195, 2.248, 6.476], [9.213, 5.822, 5.891], [9.158, 5.789, 7.518], [7.194, 6.769, 10.896], [9.852, 1.128, 6.043], [6.414, 9.361, 12.637], [0.881, 9.894, 17.671], [8.248, 0.815, 6.215], [3.086, 7.684, 8.23], [8.273, 8.459, 6.196], [10.147, 2.132, 8.318], [5.487, 9.456, 14.034], [3.414, 3.454, 9.33], [3.798, 1.894, 9.035], [0.467, 0.745, 11.966], [4.628, 0.29, 13.867], [5.949, 7.753, 10.635], [9.251, 0.988, 21.061], [5.328, 9.825, 21.761], [4.535, 7.964, 17.327], [4.054, 2.682, 22.959], [5.527, 6.146, 21.449], [2.351, 4.562, 17.654], [9.558, 7.924, 20.605], [3.849, 4.169, 18.925], [8.348, 5.595, 15.024], [9.73, 7.388, 17.19], [10.012, 10.274, 16.769], [2.947, 7.708, 22.705], [6.495, 9.331, 15.29], [1.159, 4.358, 21.266], [5.421, 2.612, 21.419], [7.881, 0.946, 22.597], [0.49, 6.355, 21.249], [9.37, 8.32, 13.813], [5.016, 2.371, 19.274], [8.78, 0.686, 18.411], [2.707, 4.361, 22.568], [3.508, 9.663, 23.154], [9.065, 3.765, 20.787], [7.233, 6.891, 20.414], [0.089, 2.556, 21.526], [3.525, 0.751, 18.989], [6.126, 8.094, 22.25], [6.976, 5.933, 22.946], [3.913, 4.266, 20.923], [6.442, 4.331, 21.042], [1.879, 0.676, 17.539], [8.841, 9.467, 22.559], [1.253, 8.303, 21.796], [1.233, 2.842, 17.547], [2.502, 2.535, 19.127], [8.48, 7.297, 18.818], [8.987, 4.111, 18.741], [8.102, 7.567, 22.12], [4.71, 6.116, 19.138], [9.25, 2.615, 23.078], [6.69, 2.923, 10.81], [1.576, 2.691, 23.131], [1.678, 6.117, 23.01], [1.231, 0.7, 21.59], [7.318, 0.521, 17.051], [0.933, 6.292, 17.55], [1.898, 6.519, 15.848], [7.893, 9.423, 18.914], [10.338, 9.796, 20.997], [3.981, 7.736, 21.047], [1.63, 8.473, 17.561], [6.074, 2.24, 17.35], [6.265, 0.002, 23.336], [5.755, 6.145, 17.31], [7.116, 7.737, 17.237], [10.247, 2.299, 18.811], [5.228, 3.267, 13.077], [3.35, 7.999, 19.038], [6.026, 9.466, 17.599], [5.716, 2.641, 15.504], [8.013, 4.259, 22.444], [5.002, 5.787, 15.513], [6.544, 0.884, 21.032], [1.884, 6.628, 19.431], [9.946, 5.835, 19.391], [6.775, 2.698, 22.927], [9.406, 5.992, 22.456], [3.931, 0.886, 21.083], [4.132, 5.974, 22.968], [3.48, 6.674, 14.732], [2.806, 1.082, 22.729], [5.091, 9.598, 19.401], [2.856, 8.363, 11.836], [6.445, 5.614, 11.91], [8.808, 4.061, 14.502], [8.492, 2.908, 15.689], [7.617, 5.454, 18.114], [3.898, 1.956, 14.779], [8.664, 8.736, 15.728], [7.912, 3.673, 13.112], [0.066, 4.018, 14.035], [10.499, 10.063, 19.072], [7.743, 2.505, 18.511], [5.719, 3.968, 11.652], [4.673, 0.68, 17.244], [5.302, 4.157, 17.572]]}, "run_times": ["melt and quench of 2 cells with the learned potential PET-MAD, 64 runs (158 atoms): 2,080 to 5,128 s each on 4 vCPUs (AMD EPYC, Intel Xeon).", "r²SCAN relaxation, 128 runs (158 atoms): 125 to 677 s each on 16 vCPUs (AMD EPYC, Intel Xeon).", "HSE06 single point, 3 runs (158 atoms): 720 to 1,061 s each on 16 vCPUs (AMD EPYC)."]}